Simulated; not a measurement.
{"formula": "SrZn4Ga2", "space_group": "Cmmm", "property": "orbital make-up of the electronic states", "method": {"name": "r²SCAN, with Löwdin's projections of the states", "program": "our DFT code", "known_error": "In our tests on 61 crystals, our DFT code and VASP agreed within 0.05 eV on a centre and 1 point on a share nine times in ten, but another choice of orbitals often changes a share by 10 to 60% of itself, and typically moves a centre by 0.1 eV, or by 0.3 for an early metal's d and 0.7 for a metal's p."}, "notes": ["Our DFT code projects the states on free atoms' orbitals, made orthogonal by Löwdin's method, and our own script averages over energy, so counts and shares are approximate.", "A shell's centre is the mean energy of the middle 80% of its filled states, over all its element's atoms, and its marks are the means around their 10% and 90% points. Its count includes its share of the bonds, so a formally empty shell has one too.", "In our tests against measurement (in arXiv:1505.05245 and arXiv:2007.11150), r²SCAN put the d states of Zn and Cd 1.6 to 3.2 eV too high.", "Energies are from the Fermi level, and states are counted down to −17 eV. A shell may have gaps between its marks, so its centre is a mean and needn't be a level. Weight in a distant band can pull a mark far out, and the centre too.", "Densities of states are of both spins, and are converged to about 5%, except beside narrow peaks and in dips. Those at the Fermi level are averaged over about 0.1 eV, so beside a steep edge they take in its tail.", "The rest of the states lies in shells that aren't named, such as most elements' outer s, or in no orbital, as between the atoms. Most metals' empty p shells aren't projected on, so their neighbours' counts and shares take in part of that weight.", "The empty d shell of Sr is projected on for the shares, and not for the counts.", "The d shell of Sr is wide enough to take in part of the neighbours' states, so its weight at the Fermi level can be too high."], "structure": {"cell": {"a": 4.253, "b": 14.259, "c": 4.241}, "sites": [["Sr", "2a", 0, 0, 0], ["Zn", "4i", 0, 0.3081, 0], ["Zn", "4j", 0, 0.1896, 0.5], ["Ga", "4j", 0, 0.4089, 0.5]], "relaxed_in": "r²SCAN", "starting_structure": "a calculated one from the Alexandria database"}, "values": {"filled_shells": {"Zn 3d": {"electrons_per_atom": 10.0, "centre_eV": -7.74, "lower_mark_eV": -8.2, "upper_mark_eV": -7.3}, "Ga 4s": {"electrons_per_atom": 1.5, "centre_eV": -6.68, "lower_mark_eV": -9.3, "upper_mark_eV": -2.2}, "Ga 4p": {"electrons_per_atom": 3.2, "centre_eV": -2.83, "lower_mark_eV": -7.0, "upper_mark_eV": -0.6}}, "states_at_the_fermi_level_per_eV_per_atom": 0.27, "mean_states_per_eV_per_atom_in_ranges_from_the_fermi_level": {"−1.5 to 0 eV": 0.34, "−0.3 to 0 eV": 0.28, "0 to 0.3 eV": 0.28, "0 to 1.5 eV": 0.27}, "shares_at_the_fermi_level_percent": {"Ga 4p": 40, "Sr 4d": 20, "Ga 4s": 5, "Zn 3d": 2, "the rest": 33}, "states_at_the_fermi_level_per_eV_per_atom_of_its_element": {"Sr 4d": 0.38, "Zn 3d": 0.009, "Ga 4s": 0.048, "Ga 4p": 0.38}}, "ground_state": {"method": "r²SCAN", "program": "our DFT code", "energy_above_hull_meV_per_atom": 68, "magnetic_order": "none"}, "notes_on_the_results": {"notes": ["Within 1.5 eV of the Fermi level the density of states, per eV and atom and averaged over about 0.1 eV, is highest (0.41) at −1.15 eV. Within 1.5 eV of the Fermi level it is lowest (0.24) at +1.40 eV."]}, "run_times": {"this_property": ["Our DFT code, r²SCAN single point with density of states, 2 runs (7 atoms, 9×9×9 k-mesh, 16×16×16 k-mesh for the density of states): 16 to 31 s each on 16 vCPUs (AMD EPYC).", "Of these, the runs added for the analysis of the shells (methods run: r²SCAN) used 4.3 vCPU-minutes.", "Of these, the runs added for the analysis of the Fermi level (methods run: r²SCAN) used 8.3 vCPU-minutes.", "A calculation may also rest on runs that weren't added for it."]}}